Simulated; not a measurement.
{"formula": "BaTe2O6", "space_group": "Cmcm", "property": "band gap", "method": {"name": "HSE06, without phonons or spin–orbit coupling, but for the values that name the coupling", "program": "dft", "known_error": "In our tests on 150 semiconductors to which it gave 1 to 4 eV, HSE06 missed the measured gap by 0.3 eV on average, and was up to about 1 eV too narrow in ionic ones."}, "notes": ["The change that spin–orbit coupling makes to the gap is from HSE06 made self-consistent with it.", "Coordinates of k are in the reciprocal axes of the conventional cell."], "structure": {"cell": {"a": 5.597, "b": 12.872, "c": 7.363}, "sites": [["Ba", "4c", 0, 0.2796, 0.25], ["Te", "4a", 0, 0, 0], ["Te", "4c", 0, 0.5852, 0.25], ["O", "4c", 0, 0.7272, 0.25], ["O", "4c", 0, 0.953, 0.25], ["O", "16h", 0.2362, 0.1051, 0.0449]], "relaxed_in": "r²SCAN", "starting_structure": "a calculated one from the Materials Project"}, "values": {"band_gap_eV": 3.33, "gap_type": "indirect", "valence_top_at": "zone-boundary point k = (0.5, 0.5, 0)", "conduction_bottom_at": "Γ", "least_direct_gap_eV": 3.98, "least_direct_gap_at": "Γ", "band_gap_with_spin_orbit_eV": 3.33, "least_direct_gap_with_spin_orbit_eV": 3.99}, "ground_state": {"method": "r²SCAN", "program": "dft", "energy_above_hull_meV_per_atom": 0, "band_gap_eV": 2.51, "band_gap_with_spin_orbit_eV": 2.52, "magnetic_order": "none"}, "run_times": {"this_property": ["HSE06 single point with band energies, 2 runs (18 atoms): 47 s (45 k-points, bands at 2 k-points) and 69 s (3×3×3 k-mesh, bands at 1 k-point) on 16 vCPUs.", "HSE06+SOC single point with band energies (18 atoms, 3×3×3 k-mesh, bands at 1 k-point): 2.1 min on 32 vCPUs (AMD EPYC).", "Together these used 99 vCPU-minutes."]}}